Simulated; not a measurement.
{"material": "amorphous SiO₂/largely crystalline HfO₂ with an oxide layer of 75% Ti and 25% Yb", "family": "dipole layers between amorphous silica and largely crystalline hafnia", "design": {"dopant": "Ti", "codopant": "Yb", "share": 25}, "added_cations_1e14_per_cm2": {"Ti": 5.44, "Yb": 1.81}, "method": "Learned potentials made this structure. NEP89 quenched the two films, and PET-MAD relaxed them, and then, with every mass set to 25 u, melted the middle of the stack at 5000 K, held it at 3200 K for 4.5 ps, cooled it to 1400 K in 9 ps and then to 100 K, and relaxed it. r²SCAN in VASP at 420 eV (PAW, Γ point, dipole correction) then relaxed it for up to 12 steps, towards 0.12 eV/Å. Atoms tagged 0 stayed where the potentials put them, and those tagged 2 moved as one body. A threshold shift is the vacuum step of a blank, which is the same stack with a layer of HfO₂, less this stack's. The learned potential is poor for open 4f shells, so it melted Lu in place of Yb, and only the DFT relaxation tells the two apart. There Yb is trivalent, with its 4f electrons held in the core, so their levels are left out of the gap. Our DFT code has no PAW file of Eu, Gd or Yb with 4f in the core, so VASP calculated these cells. The undoped ones are our DFT code's.", "check_against_measurements": "This method missed its check: for six elements, differences between mean shifts were 0.32 V off, where 0.25 was allowed and predicting no change gives 0.44. That supports a large change's direction, and not its size. The other quantities are unchecked. Measured with Ti alone, in other stacks: about +0.25 V for 1 nm of its oxide (Maeng et al., Applied Physics Letters 96, 082905, 2010). No measured shift was compared for Yb.", "limits": "There is no silicon channel, gate metal or fixed charge, and the layer was put at the interface by hand. The potentials have no explicit long-range electrostatics. PET-MAD's energies favour large dipoles more than r²SCAN's do, so it probably exaggerates differences between layers. The slab's free faces can set its gap. The melt's height is fixed by an assumed volume for each oxide, which the added thickness mostly repeats.", "note": "This is one small glass. Its step scatters from glass to glass by 0.6 to 1.2 V, depending on the layer, so only the mean of many is a prediction. A state's shares are of its weight inside VASP's PAW spheres, and another division would give other shares.", "zero_of_the_shifts": "The blank only adds HfO₂ to HfO₂, which should shift nothing, yet its vacuum step lies 0.26 ± 0.05 V from that of the stack with no layer, for an unknown cause. So the zero of these shifts is unsure by about that much, and those from the blank were mostly more negative than the measured ones. This layer's mean shift is negative from the blank and positive from the stack with no layer, so the calculation doesn't show which way it moves a threshold.", "threshold_shift_of_all_cells_V": {"mean": -0.087, "standard_error": 0.07, "cells": 126, "mean_from_the_stack_with_no_layer": 0.182}, "r2SCAN": {"vacuum_step_hafnia_less_silica_eV": -1.888, "slab_gap_eV": 2.765, "highest_filled_state_shares": {"Si": 0.0, "O": 0.77, "Hf": 0.0, "Ti": 0.01, "Yb": 0.22}, "lowest_empty_state_shares": {"Si": 0.0, "O": 0.09, "Hf": 0.03, "Ti": 0.86, "Yb": 0.01}, "threshold_shift_V": 0.023, "largest_force_left_eV_per_angstrom": 0.094, "dopants": {"Ti": {"effective_coordination_number": 4.3, "oxygen_bond_angstrom": 1.866, "share_of_its_oxygens_on_Si": 0.35, "share_of_its_oxygens_on_Hf": 0.65}, "Yb": {"effective_coordination_number": 4.65, "oxygen_bond_angstrom": 2.146, "share_of_its_oxygens_on_Si": 0.3, "share_of_its_oxygens_on_Hf": 0.6}}, "Si_O_Si_bridges": 43, "oxygens_on_one_Si": 10, "O_O_bonds": 0}, "structure_from_the_learned_potentials": {"cell_angstrom": [10.5, 10.5, 29.0], "elements": "Si O O O O Si O Si O O O O O O O O Si O O O O Si Si O Si Si Si Si O O O O O O O O O Si O O O Si Si O O O Si O Si Si Si Si O O Si O O O O O O O Si Si O O Si Si O Si O O O O O O O Hf O O O O O O Hf Hf Hf Hf Hf Hf Hf O O Hf Hf Hf Hf Hf Hf Hf Hf Hf Hf O O O O O Hf O O O Hf O O Hf O O O O O O O O O O O O O Hf O O Hf O O O O O Hf O O O O O Ti O O O Yb Ti O O Yb Ti Ti O O O O O O Ti O Ti O O O", "tags": "00000110011001011111111110001000100000011011111001110100100101001111111022111212111212111222212111111221221221112122111222122212221122221112211211111111111111111111111", "positions_angstrom": [[9.438, 1.567, 7.341], [3.667, 6.087, 7.5], [10.252, 8.343, 5.72], [7.912, 2.169, 7.494], [0.241, 3.894, 8.622], [1.227, 9.09, 10.969], [5.961, 3.556, 12.854], [0.986, 3.529, 7.249], [6.335, 0.138, 7.255], [6.853, 5.858, 11.518], [4.498, 10.235, 10.356], [3.45, 8.221, 9.024], [4.907, 9.695, 5.364], [1.368, 2.831, 10.457], [9.073, 8.654, 8.22], [1.517, 2.567, 16.272], [3.123, 5.15, 13.495], [6.128, 1.223, 11.764], [1.988, 6.223, 13.075], [4.268, 9.758, 12.912], [2.987, 3.953, 12.411], [6.407, 7.091, 10.605], [6.032, 1.992, 13.189], [2.651, 8.448, 11.422], [10.004, 4.898, 9.768], [6.342, 1.71, 7.611], [2.511, 9.424, 8.434], [1.383, 8.343, 5.924], [0.024, 8.152, 10.407], [2.467, 2.821, 7.371], [5.47, 8.047, 7.304], [5.261, 2.635, 6.794], [9.194, 3.559, 10.281], [9.355, 0.16, 6.56], [1.267, 4.969, 6.575], [10.402, 2.577, 6.485], [9.43, 6.233, 8.96], [3.481, 10.419, 5.775], [10.253, 1.352, 8.735], [1.698, 10.045, 9.692], [5.548, 6.523, 9.337], [2.72, 5.62, 6.254], [4.071, 0.056, 14.278], [0.291, 5.375, 11.121], [5.904, 1.746, 9.177], [5.354, 8.008, 11.406], [2.557, 2.662, 11.54], [7.583, 8.795, 5.975], [6.082, 9.27, 6.44], [5.125, 1.233, 10.49], [4.159, 9.079, 11.48], [9.22, 7.756, 9.527], [2.229, 6.995, 5.49], [9.975, 1.398, 11.364], [9.071, 9.065, 6.631], [2.196, 9.582, 5.205], [10.31, 1.393, 13.968], [1.453, 8.596, 7.53], [3.56, 4.339, 5.587], [7.779, 7.887, 10.256], [3.37, 10.364, 7.416], [0.635, 9.829, 12.281], [4.518, 7.212, 8.313], [3.714, 2.834, 6.274], [7.376, 1.79, 14.067], [0.5, 4.331, 13.781], [0.456, 0.91, 12.55], [0.462, 5.653, 12.744], [2.942, 4.678, 15.09], [10.329, 2.336, 10.084], [3.889, 2.235, 10.755], [3.457, 1.497, 5.344], [0.238, 9.73, 21.768], [3.743, 1.956, 21.976], [5.726, 6.33, 16.637], [4.563, 5.872, 13.53], [9.027, 1.462, 16.323], [7.241, 0.483, 23.357], [1.895, 0.595, 19.952], [7.237, 9.729, 21.77], [5.432, 5.876, 19.873], [7.543, 6.136, 18.509], [1.949, 5.795, 19.826], [5.489, 6.89, 23.788], [5.553, 2.11, 18.503], [3.741, 0.482, 23.356], [8.928, 2.009, 18.362], [7.125, 4.65, 19.735], [1.596, 7.101, 18.238], [1.99, 8.321, 22.253], [8.99, 3.074, 22.272], [8.988, 4.448, 23.742], [1.991, 1.633, 23.792], [7.54, 5.226, 16.314], [5.49, 8.32, 22.252], [0.216, 9.875, 19.615], [1.835, 1.91, 18.299], [7.215, 9.985, 19.669], [5.539, 7.363, 18.432], [3.695, 4.824, 19.62], [3.691, 10.084, 19.638], [7.239, 5.74, 23.367], [3.739, 5.74, 23.367], [5.477, 0.629, 19.974], [8.989, 6.889, 23.788], [5.488, 9.694, 23.72], [5.513, 3.338, 20.116], [1.988, 4.448, 23.741], [5.491, 3.072, 22.273], [0.019, 8.536, 18.005], [4.789, 9.765, 15.503], [2.106, 3.294, 19.974], [0.239, 5.739, 23.366], [2.539, 10.453, 14.845], [3.738, 4.48, 21.788], [0.24, 0.483, 23.356], [1.962, 8.525, 19.88], [7.266, 3.537, 18.031], [2.117, 10.398, 17.387], [0.239, 4.481, 21.786], [5.489, 4.448, 23.741], [7.24, 4.482, 21.786], [5.77, 3.999, 15.836], [0.24, 1.958, 21.977], [8.992, 9.693, 23.721], [1.988, 6.889, 23.786], [10.046, 9.304, 15.212], [3.74, 7.204, 21.971], [0.239, 7.203, 21.969], [8.99, 8.319, 22.253], [8.951, 0.652, 19.904], [8.967, 8.578, 20.091], [1.992, 3.072, 22.273], [8.991, 1.632, 23.794], [7.239, 7.203, 21.97], [7.242, 1.958, 21.978], [0.127, 3.28, 18.254], [7.402, 5.654, 14.406], [0.312, 4.556, 19.723], [5.493, 1.633, 23.795], [1.991, 9.695, 23.721], [3.622, 6.282, 18.074], [0.086, 0.803, 18.108], [3.735, 9.728, 21.768], [8.902, 2.334, 14.821], [10.152, 6.246, 18.939], [9.18, 3.974, 15.695], [5.517, 8.586, 20.156], [0.553, 0.363, 15.849], [8.884, 7.562, 18.209], [0.964, 5.611, 16.682], [8.856, 6.844, 16.493], [0.04, 7.426, 15.196], [6.247, 5.283, 13.12], [4.424, 4.932, 16.394], [1.966, 1.525, 12.533], [4.207, 8.904, 18.025], [7.142, 0.95, 18.147], [3.8, 1.276, 18.31], [9.976, 6.749, 13.3], [4.714, 1.528, 14.02], [3.21, 9.343, 16.431], [2.133, 7.873, 16.329], [0.919, 4.164, 15.637], [7.251, 8.619, 18.134], [4.132, 3.773, 17.894], [8.912, 3.555, 20.122]]}, "structure_after_r2SCAN": {"cell_angstrom": [10.5, 10.5, 29.0], "elements": "Si O O O O Si O Si O O O O O O O O Si O O O O Si Si O Si Si Si Si O O O O O O O O O Si O O O Si Si O O O Si O Si Si Si Si O O Si O O O O O O O Si Si O O Si Si O Si O O O O O O O Hf O O O O O O Hf Hf Hf Hf Hf Hf Hf O O Hf Hf Hf Hf Hf Hf Hf Hf Hf Hf O O O O O Hf O O O Hf O O Hf O O O O O O O O O O O O O Hf O O Hf O O O O O Hf O O O O O Ti O O O Yb Ti O O Yb Ti Ti O O O O O O Ti O Ti O O O", "tags": "00000110011001011111111110001000100000011011111001110100100101001111111022111212111212111222212111111221221221112122111222122212221122221112211211111111111111111111111", "positions_angstrom": [[9.438, 1.567, 7.341], [3.667, 6.087, 7.5], [10.252, 8.343, 5.72], [7.912, 2.169, 7.494], [0.241, 3.894, 8.622], [1.217, 9.06, 10.954], [5.602, 3.536, 12.899], [0.986, 3.529, 7.249], [6.335, 0.138, 7.255], [6.761, 5.797, 11.54], [4.443, 10.233, 10.375], [3.45, 8.221, 9.024], [4.907, 9.695, 5.364], [1.31, 2.799, 10.441], [9.073, 8.654, 8.22], [1.338, 2.366, 16.288], [2.945, 5.145, 13.509], [6.027, 1.231, 11.798], [1.705, 6.17, 13.251], [4.191, 9.688, 12.924], [2.831, 4.035, 12.338], [6.381, 7.051, 10.619], [5.851, 1.984, 13.224], [2.625, 8.375, 11.397], [9.967, 4.871, 9.743], [6.342, 1.71, 7.611], [2.511, 9.424, 8.434], [1.383, 8.343, 5.924], [-0.009, 8.144, 10.419], [2.467, 2.821, 7.371], [5.47, 8.047, 7.304], [5.261, 2.635, 6.794], [9.139, 3.528, 10.232], [9.355, 0.16, 6.56], [1.267, 4.969, 6.575], [10.402, 2.577, 6.485], [9.43, 6.233, 8.96], [3.481, 10.419, 5.775], [10.253, 1.352, 8.735], [1.689, 10.033, 9.694], [5.534, 6.506, 9.338], [2.72, 5.62, 6.254], [3.955, -0.073, 14.31], [0.214, 5.314, 11.135], [5.861, 1.729, 9.177], [5.343, 8.001, 11.402], [2.486, 2.677, 11.532], [7.583, 8.795, 5.975], [6.082, 9.27, 6.44], [5.064, 1.238, 10.49], [4.123, 9.044, 11.47], [9.199, 7.746, 9.525], [2.229, 6.995, 5.49], [9.93, 1.378, 11.382], [9.071, 9.065, 6.631], [2.196, 9.582, 5.205], [10.226, 1.263, 13.984], [1.453, 8.596, 7.53], [3.56, 4.339, 5.587], [7.761, 7.828, 10.262], [3.37, 10.364, 7.416], [0.658, 9.819, 12.267], [4.518, 7.212, 8.313], [3.714, 2.834, 6.274], [7.247, 1.874, 14.033], [0.315, 4.127, 13.744], [0.421, 0.884, 12.557], [0.242, 5.5, 12.772], [2.793, 4.509, 15.05], [10.278, 2.305, 10.093], [3.827, 2.242, 10.769], [3.457, 1.497, 5.344], [0.013, 9.472, 21.725], [3.517, 1.699, 21.934], [5.552, 6.097, 16.652], [4.354, 5.929, 13.55], [8.852, 1.28, 16.289], [7.016, 0.226, 23.314], [1.654, 0.338, 19.929], [7.012, 9.472, 21.727], [5.227, 5.604, 19.834], [7.361, 5.861, 18.496], [1.741, 5.531, 19.782], [5.264, 6.633, 23.745], [5.339, 1.845, 18.473], [3.515, 0.225, 23.313], [8.711, 1.746, 18.326], [6.908, 4.374, 19.701], [1.404, 6.858, 18.222], [1.764, 8.064, 22.21], [8.765, 2.817, 22.23], [8.763, 4.191, 23.699], [1.766, 1.376, 23.749], [7.366, 5.014, 16.315], [5.264, 8.063, 22.21], [-0.004, 9.619, 19.579], [1.602, 1.653, 18.314], [6.994, 9.731, 19.632], [5.311, 7.12, 18.43], [3.49, 4.575, 19.596], [3.466, 9.839, 19.606], [7.014, 5.483, 23.324], [3.514, 5.483, 23.324], [5.265, 0.359, 19.926], [8.764, 6.632, 23.745], [5.263, 9.437, 23.677], [5.303, 3.065, 20.089], [1.762, 4.191, 23.698], [5.265, 2.815, 22.23], [-0.169, 8.281, 17.985], [4.634, 9.591, 15.53], [1.892, 3.047, 19.955], [0.014, 5.482, 23.323], [2.402, 10.298, 14.835], [3.512, 4.223, 21.745], [0.015, 0.226, 23.313], [1.75, 8.276, 19.87], [7.057, 3.261, 18.015], [1.92, 10.16, 17.376], [0.013, 4.224, 21.743], [5.264, 4.191, 23.698], [7.015, 4.225, 21.744], [5.618, 3.774, 15.837], [0.014, 1.701, 21.934], [8.767, 9.436, 23.678], [1.763, 6.632, 23.743], [9.909, 9.095, 15.117], [3.514, 6.947, 21.928], [0.013, 6.946, 21.926], [8.764, 8.062, 22.21], [8.737, 0.377, 19.863], [8.755, 8.312, 20.065], [1.766, 2.815, 22.23], [8.765, 1.375, 23.752], [7.014, 6.946, 21.927], [7.016, 1.701, 21.935], [-0.092, 2.993, 18.271], [7.187, 5.457, 14.431], [0.101, 4.305, 19.697], [5.267, 1.376, 23.752], [1.765, 9.438, 23.678], [3.421, 6.046, 18.064], [-0.135, 0.535, 18.072], [3.51, 9.471, 21.725], [8.805, 2.232, 14.81], [9.961, 5.992, 18.918], [9.046, 3.832, 15.737], [5.289, 8.326, 20.135], [0.362, 0.148, 15.831], [8.681, 7.3, 18.215], [0.811, 5.369, 16.712], [8.664, 6.633, 16.477], [-0.141, 7.214, 15.182], [6.026, 5.258, 13.112], [4.258, 4.704, 16.396], [1.902, 1.57, 12.57], [3.991, 8.663, 18.016], [6.933, 0.682, 18.124], [3.563, 1.06, 18.34], [9.671, 6.506, 13.334], [4.614, 1.405, 14.109], [3.018, 9.124, 16.391], [1.94, 7.641, 16.319], [0.798, 3.964, 15.604], [7.02, 8.347, 18.14], [3.967, 3.54, 17.886], [8.692, 3.301, 20.1]]}, "run_times": ["melt and quench of 2 cells with the learned potential PET-MAD, 64 runs (167 atoms): 2,597 to 5,814 s each on 4 vCPUs (AMD EPYC, Intel Xeon).", "r²SCAN relaxation in VASP, 128 runs (167 atoms): 1,083 to 16,173 s each on 16 vCPUs (AMD EPYC, Intel Xeon).", "HSE06 single point in VASP, 4 runs (167 atoms): 1,856 to 2,210 s each on 16 vCPUs (AMD EPYC, Intel Xeon)."]}